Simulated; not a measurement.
{"formula": "HoWC2", "space_group": "Pnma", "property": "optical response and colour of a metal", "method": {"name": "r²SCAN", "program": "our DFT code", "known_error": "In our tests on 21 metals, its reflectance near 633 nm missed the measured one by 4 percentage points in the median, but by 19 to 28 in copper, TiN and AuAl₂, and in an earlier test by 38 in VN."}, "notes": ["The spectrum is that of independent particles, without local fields or spin–orbit coupling. The free electrons' damping isn't calculated, but taken as 0.1 eV. The transitions between bands are smeared by 0.1 eV, and their lifetimes, which would smooth peaks and dips, are left out.", "A reflectance is a flat surface's at normal incidence, and the colour is that of its mirror reflection in daylight. They and ε are means over polarisations. The film is free-standing and has that mean ε, and the sunlight is AM1.5G. The sphere is far smaller than the wavelength, and a value for a range is a mean over photon energy.", "The 4f electrons of Ho are held in the core, so every transition from or to them is missing.", "The lowest plasmon is taken as the first energy at which ε₁ rises through zero with an ε₂ under 2, or under 5 if that zero is sharp. The strongest peak of energy loss can lie far higher. Over 8 eV ε₁ often grazes zero, so the plasmon can be many eV wide, and another zero could have counted. Its energy hasn't been tested against measurement.", "The remaining notes are on the crystal's structure and ground state.", "Ho is calculated as trivalent, with its 4f electrons held in the core, so their moment and levels are left out. Its PAW file is pslibrary's, regenerated with an added f projector that was set by agreement with VASP.", "The ground state's values with spin–orbit coupling are our DFT code's without it, plus the changes that VASP finds in r²SCAN, since our DFT code can't add it with our PAW files that hold 4f electrons in the core."], "values": {"unscreened_plasma_energy_of_free_electrons_eV": 3.31, "least_unscreened_plasma_energy_over_polarisations_eV": 2.52, "polarisation_of_plasmon_and_onset": "along b", "lowest_plasmon_eV": 17.27, "interband_onset_eV": null, "reflectance_percent": {"450 nm": 44, "550 nm": 47, "633 nm": 48, "650 nm": 49}, "permittivity_at_633_nm": {"ε1": 6.4, "ε2": 19}, "interband_ε2": {"0.5 eV": 53, "0.75 eV": 38, "1 eV": 23, "1.25 eV": 13, "1.5 eV": 12, "2 eV": 19, "3 eV": 14, "5 eV": 8.7}, "colour_CIELAB": {"L*": 74, "a*": 1, "b*": 3, "C*": 4}, "sunlight_absorbed_by_an_opaque_piece_percent": 50, "daylight_through_a_10_nm_film_percent": 26, "width_of_hyperbolic_range_eV": 0.0, "absorption_of_a_small_sphere_in_water_um2_per_um3": {"400 to 700 nm": 14, "700 to 1350 nm": 6.9}, "mean_interband_ε2_from_800_to_2500_nm": 26}, "structure": {"cell": {"a": 5.698, "b": 3.353, "c": 10.743}, "sites": [["Ho", "4c", 0.0866, 0.25, 0.1372], ["W", "4c", 0.402, 0.25, 0.889], ["C", "4c", 0.1589, 0.25, 0.7529], ["C", "4c", 0.2239, 0.25, 0.4838]], "relaxed_in": "r²SCAN", "starting_structure": "a calculated one from the Materials Project"}, "ground_state": {"method": "r²SCAN", "program": "our DFT code", "energy_above_hull_meV_per_atom": 0, "magnetic_order_without_4f_moments": "none"}, "notes_on_the_results": {"notes": ["The free electrons' plasma energy is 3.31 eV (2.5 along a, 3.9 along b and 3.4 along c). The plasmon is given for light polarised along b, where the crystal conducts best. That polarisation's ε₁ first rises through zero at 1.26 eV, but with an ε₂ of 9.8 that is too damped to count as a plasmon. The lowest zero that is sharp, or has little loss, is the plasmon at 17.27 eV.", "Up to 8 eV, the mean ε₂ of the transitions between bands has a local peak of 19 at 1.9 eV. For light polarised along b, the ε₂ of the transitions between bands is already over 1 at 0.3 eV, the lowest energy that is looked at, so no onset is given. A clear window, in which it stays under 1 just above the plasmon, is looked for only where the plasmon lies under 5 eV.", "At 633 nm, depending on the polarisation, it reflects 48% along a, 45% along b and 52% along c, a contrast of 8 points by the unrounded values.", "Between 0.5 and 5 eV, a small sphere of it in water absorbs with its most prominent peak at 1.27 eV, where its cross-section for each volume is 9.2 μm² per μm³ and ε is 0.18 + 9.7i for the polarisation that absorbs most. By 5 eV that cross-section has risen further, to 43. The sphere's plasmon needs ε₁ near −3.5 and a small ε₂.", "From 2.93 eV to 4.13 eV, ε₁ is negative for one polarisation and positive for another, and that is the widest of several such stretches. But to count as hyperbolic it has to be larger in size than ε₂ in both, and no such range is 0.05 eV wide. Within that stretch it comes nearest at 3.20 eV, where ε is 3.5 + 11i along a, 3.2 + 11i along b and −2.7 + 14i along c."]}, "run_times": {"this_property": ["Our DFT code, r²SCAN single point with independent-particle optics (16 atoms, 300 k-points, 105 empty bands): 50 min on 4 vCPUs (AMD EPYC)."]}}